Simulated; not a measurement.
{"formula": "TlHg2TcCl8", "space_group": "P-1", "property": "magnetic ground state among collinear orders", "method": {"name": "r²SCAN+rVV10", "program": "dft", "known_error": "On insulators without a U in our tests, it told rightly whether a magnet has a net moment or is an antiferromagnet in 124 of 135, missed measured ordered moments by 0.4 μB on average, and gave an order to 9 of 22 that really have none. Its competing phases and elements may have used any of our builds. Put on one zero, their energies agreed within 0.13 meV per atom in nine of ten, but about one magnetic run in fifty ended in another state."}, "notes": ["The moments are spins alone, and a site's is that within a sphere whose radius is about 0.4 of its atom's shortest bond. That holds only a third to three quarters of a 4d or 5d ion's spin.", "A label such as Cl2 counts that element's sites, in the structure's order.", "The values with spin–orbit coupling rest on a further run, with no atom moved and the spins started along c. All the others leave it out.", "Without a U, the gap in r²SCAN+rVV10 of a compound with moments on an open d shell can be several times too narrow."], "caution": "Some of these results are doubtful; see the notes after them.", "values": {"magnetic_order": "antiferromagnetic", "kind_of_order_is_decided_in_this_method": true, "net_moment_μB_per_formula_unit": 0.0, "site_moments_μB": {"Tc": [1.45, -1.45], "Cl2": [0.04, -0.04]}, "with_spin_orbit": {"sizes_of_spin_moments_μB": {"Tc": 1.44}}, "without_it_on_the_same_k_points": {"sizes_of_spin_moments_μB": {"Tc": 1.45}}, "list_of_orders": [{"order": "the ground state's order (spins opposed in all of the Tc–Tc pairs at 5.94 Å, none at 6.64 Å and all at 8.57 Å)", "energy_meV_per_magnetic_atom": -6.7}, {"order": "spins opposed in none of the Tc–Tc pairs at 5.94 Å, none at 6.64 Å and all at 8.57 Å", "energy_meV_per_magnetic_atom": -4.6}, {"order": "spins opposed in all of the Tc–Tc pairs at 5.94 Å, none at 6.64 Å and none at 8.57 Å", "energy_meV_per_magnetic_atom": -2.4}, {"order": "parallel spins", "energy_meV_per_magnetic_atom": 0}]}, "structure": {"cell": {"a": 5.943, "b": 6.924, "c": 8.565, "alpha": 93.13, "beta": 85.59, "gamma": 118.39}, "sites": [["Tl", "1a", 0, 0, 0], ["Hg", "2i", 0.4504, 0.4841, 0.7571], ["Tc", "1b", 0, 0, 0.5], ["Cl", "2i", 0.0681, 0.79, 0.2925], ["Cl", "2i", -0.0191, 0.7427, 0.6795], ["Cl", "2i", 0.4426, 0.2215, 0.5362], ["Cl", "2i", 0.3939, 0.6991, 0.9762]], "relaxed_in": "r²SCAN+rVV10", "starting_structure": "a calculated one from the Alexandria database"}, "ground_state": {"method": "r²SCAN+rVV10", "program": "dft", "energy_above_hull_meV_per_atom": 68}, "notes_on_the_results": {"notes": ["By their coarse meshes of k-points, the list's energies can be several meV off.", "The crystal's relaxation moved far from the starting structure.", "Spins are opposed in all of the Tc–Tc pairs at 5.94 Å and in none at 6.64 Å. The spins form alternating (1 −1 1) layers, 4.8 Å apart.", "This is the lowest state found from 13 collinear starts. The list's distances and energies, per Tc, are from rougher runs with fewer k-points, on the structure relaxed from parallel spins. With the two compared states relaxed and with the full k-points, this state lies 6.7 meV per Tc below parallel spins. The list leaves out further states, from +9.4 up."]}}